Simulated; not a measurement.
{"material": "MgAu on c-BN(001)", "family": "contacts to nitride semiconductors", "design": {"semiconductor": "c-BN", "face": "(001)", "contact": "MgAu"}, "name": "MgAu on c-BN(001)", "semiconductor": "c-BN", "semiconductor_face": "(001)", "contact": "MgAu", "contact_structure": "relaxed from COD 1510230", "contact_space_group": "Pm-3m", "spin": "none, so any magnetic order is left out", "terminating_element": null, "segregated_element": null, "method": "Periodic cells of alternating semiconductor and contact, each with two interfaces and its own orientation of the contact, which takes the strain. The learned potential PET-MAD chose each cell's endings and arrangement. Our DFT code then relaxed all but the semiconductor's middle in r²SCAN (PAW, 480 eV). A barrier joins r²SCAN's Fermi level to the bulk's HSE06 band edges through the electrostatic potential in that middle, with spin–orbit coupling in the valence edge. It and the interface energy are means of the cell's two interfaces. The interface energy is against the bulk semiconductor and the strained contact, whose strain energy is the learned potential's, at the chemical potentials given, which are in the middle of any range that is left free, and against the pure element for any added atoms. That with no reservoir has each cell at the potentials that favour it least, of those that the two crystals allow. A relaxation has settled once its forces are under 0.12 eV/Å and the next step promises under 0.03 eV, or once they are under 0.35 eV/Å and two steps have gained under 0.03 eV.", "check_against_measurements": {"summary": "This method failed its comparison with measurements on such contacts. Against published electron barriers of 13 contacts on GaN and AlN, it was 1.16 eV off (root mean square), though studies of n-type and p-type layers differ by more than that among themselves. Within one study, the difference between two contacts was 1.00 eV off, which is worse than the 0.42 eV of predicting none. AlGaN₂, BN, most compounds and interface energies are unchecked. That comparison came before the search was made to favour stoichiometric faces, and a rerun of most of its cases was still worse than predicting none. The calculated gaps of GaN and AlN are 3.15 and 5.61 eV, against a measured 3.43 (Liu et al., MRS Proceedings) and 6.02 (Physical Review B 82, 075208, 2010). So these values are this method's, and aren't known to be a real contact's.", "properties": {}}, "notes": ["with one cell, the barrier is that of the arrangement found, and another search could give a different one", "every interface is clean and at 0 K; the search lets the outer 3 to 4 Å of each crystal mix, which for a reactive metal can take up most or all of the contact, as that may be only 11 Å thick", "the search is short and can miss the lowest arrangement, and the barriers have no image lowering or band bending", "the k-mesh is shifted to leave out the zone's centre, so states at a band's very edge aren't sampled; a negative barrier means that the Fermi level lies in the band, and its size is rough", "VASP supplied the band edges' small steps from the k-mesh to the true extrema, and the spin–orbit shift", "in choosing the cells, any more or less N than a stoichiometric face has was priced at whichever end of the semiconductor's range of chemical potentials favours it least"], "electron_barrier_eV": 2.48, "hole_barrier_eV": 3.31, "hse06_band_gap_eV": 5.78, "interface_energy_J_per_m2": 4.21, "interface_energy_with_no_reservoir_J_per_m2": 4.67, "values_are": "means over the cells", "cells_without_a_result": 0, "barrier_standard_error_eV": 0.27, "barrier_standard_error_is": "from the 0.27 eV by which such a contact's cells usually scatter", "chemical_potentials_against_the_elements_eV": {"B": -1.32, "N": -1.32, "Mg": -0.61, "Au": -0.61}, "cells": [{"contact_face": "(100)", "contact_strains_percent": [-1.2, -1.2], "area_angstrom2": 52.2, "formula": "Au20B73Mg25N73", "electron_barrier_eV": 2.48, "hole_barrier_eV": 3.31, "interface_energy_J_per_m2": 4.21, "rough_electron_barriers_at_the_semiconductors_upper_and_lower_faces_from_the_field_in_its_middle_eV": [2.69, 2.26], "k_mesh": [4, 4, 1], "largest_force_eV_per_angstrom": 0.318, "relaxation_settled": true, "thickest_mixed_layer_angstrom": 0.0, "contact_atoms": 45, "contact_atoms_over_3.6_angstrom_from_the_semiconductors": 29, "structure_from_the_learned_potential": {"lattice_angstrom": [[5.11, 5.11, 0.0], [-5.11, 5.11, 0.0], [0.767, -0.621, 32.61]], "species": ["Au", "Au", "Au", "Au", "Au", "Mg", "Mg", "Mg", "Mg", "Mg", "N", "N", "N", "N", "B", "B", "B", "B", "B", "B", "B", "B", "N", "N", "N", "N", "N", "N", "N", "N", "B", "B", "B", "B", "B", "B", "B", "B", "N", "N", "N", "N", "N", "N", "N", "N", "B", "B", "B", "B", "B", "B", "B", "B", "N", "N", "N", "N", "N", "N", "N", "N", "B", "B", "B", "B", "B", "B", "B", "B", "N", "N", "N", "N", "N", "N", "N", "N", "B", "B", "B", "B", "B", "B", "B", "B", "N", "N", "N", "N", "N", "N", "N", "N", "B", "B", "B", "B", "B", "B", "B", "B", "N", "N", "N", "N", "N", "N", "N", "N", "B", "B", "B", "B", "B", "B", "B", "B", "N", "N", "N", "N", "N", "N", "N", "N", "B", "B", "B", "B", "B", "B", "B", "B", "N", "N", "N", "N", "N", "N", "N", "N", "B", "B", "B", "B", "B", "B", "B", "B", "N", "N", "N", "N", "N", "B", "Mg", "Mg", "Mg", "Mg", "Mg", "Au", "Au", "Au", "Au", "Au", "Mg", "Mg", "Mg", "Mg", "Mg", "Au", "Au", "Au", "Au", "Au", "Mg", "Mg", "Mg", "Mg", "Mg", "Au", "Au", "Au", "Au", "Au", "Mg", "Mg", "Mg", "Mg", "Mg"], "cartesian_positions_angstrom": [[0.107, 1.406, -11.491], [2.228, 7.628, -11.421], [-2.108, 5.483, -11.363], [1.312, 4.784, -11.196], [-0.951, 8.74, -11.162], [2.058, 2.494, -9.91], [-0.825, 3.722, -9.644], [0.038, 6.568, -9.566], [-4.048, 4.31, -9.408], [3.58, 5.823, -9.363], [-1.296, 2.42, -8.187], [1.196, 7.641, -8.162], [-1.194, 5.274, -8.13], [1.282, 2.608, -8.117], [2.579, 7.618, -7.389], [-0.039, 2.489, -7.378], [-2.274, 5.155, -7.136], [2.233, 2.567, -7.101], [4.722, 5.085, -7.126], [0.295, 7.659, -7.08], [-0.246, 5.131, -7.053], [3.001, 5.09, -6.945], [-2.56, 3.862, -6.387], [-2.572, 6.402, -6.337], [0.004, 3.86, -6.334], [0.001, 1.271, -6.333], [-0.029, 8.898, -6.333], [2.534, 6.362, -6.312], [0.026, 6.397, -6.295], [2.556, 3.808, -6.308], [-3.809, 3.855, -5.427], [-1.281, 3.833, -5.407], [1.236, 1.263, -5.406], [-1.262, 1.29, -5.392], [1.251, 3.848, -5.392], [1.313, 6.37, -5.37], [-1.288, 6.401, -5.367], [-1.268, 8.906, -5.368], [-3.834, 5.111, -4.532], [1.288, 7.672, -4.524], [1.26, 2.554, -4.522], [-1.28, 2.565, -4.518], [-1.285, 5.112, -4.508], [3.838, 5.095, -4.511], [1.278, 5.106, -4.498], [-1.285, 7.656, -4.493], [5.113, 5.112, -3.601], [-0.007, 2.557, -3.598], [-2.552, 2.56, -3.603], [-2.562, 5.104, -3.598], [2.54, 2.555, -3.593], [2.56, 5.112, -3.595], [0.0, 5.107, -3.591], [0.006, 7.666, -3.595], [0.0, 1.278, -2.71], [0.0, 3.832, -2.71], [-2.555, 3.832, -2.71], [-2.555, 6.387, -2.71], [2.555, 3.832, -2.71], [2.555, 6.387, -2.71], [0.0, 6.387, -2.71], [0.0, 8.942, -2.71], [-3.832, 3.832, -1.807], [1.278, 1.278, -1.807], [3.832, 6.387, -1.807], [-1.278, 3.832, -1.807], [-1.278, 6.387, -1.807], [3.832, 3.832, -1.807], [1.278, 3.832, -1.807], [1.278, 6.387, -1.807], [-3.832, 5.11, -0.903], [1.278, 2.555, -0.903], [-1.278, 2.555, -0.903], [-1.278, 5.11, -0.903], [-1.278, 7.665, -0.903], [3.832, 5.11, -0.903], [1.278, 5.11, -0.903], [1.278, 7.665, -0.903], [-2.555, 2.555, 0.0], [-2.555, 5.11, 0.0], [5.11, 5.11, 0.0], [0.0, 2.555, 0.0], [0.0, 5.11, 0.0], [0.0, 7.665, 0.0], [2.555, 2.555, 0.0], [2.555, 5.11, 0.0], [-2.555, 3.832, 0.903], [-2.555, 6.387, 0.903], [0.0, 1.278, 0.903], [0.0, 3.832, 0.903], [0.0, 6.387, 0.903], [0.0, 8.942, 0.903], [2.555, 3.832, 0.903], [2.555, 6.387, 0.903], [3.832, 6.387, 1.807], [-1.278, 3.832, 1.807], [-3.832, 3.832, 1.807], [1.278, 1.278, 1.807], [1.278, 3.832, 1.807], [1.278, 6.387, 1.807], [-1.278, 6.387, 1.807], [3.832, 3.832, 1.807], [-1.278, 2.555, 2.71], [-1.278, 5.11, 2.71], [-3.832, 5.11, 2.71], [1.278, 2.555, 2.71], [1.278, 5.11, 2.71], [1.278, 7.665, 2.71], [-1.278, 7.665, 2.71], [3.832, 5.11, 2.71], [5.114, 5.111, 3.6], [0.007, 2.546, 3.603], [2.546, 7.664, 3.604], [-2.559, 5.096, 3.599], [2.549, 2.568, 3.604], [2.554, 5.119, 3.601], [0.004, 5.12, 3.599], [0.01, 7.674, 3.597], [-2.56, 6.379, 4.499], [0.006, 6.399, 4.508], [0.012, 3.832, 4.505], [2.548, 3.859, 4.515], [0.017, 1.268, 4.517], [0.012, 8.949, 4.508], [-2.554, 3.815, 4.522], [2.547, 6.393, 4.519], [-1.291, 6.412, 5.356], [-1.252, 3.793, 5.378], [3.83, 6.373, 5.396], [3.84, 3.866, 5.39], [-3.807, 6.358, 5.398], [1.273, 3.862, 5.409], [1.267, 8.91, 5.423], [1.28, 6.426, 5.432], [-1.295, 7.668, 6.263], [-1.278, 5.095, 6.271], [3.828, 5.139, 6.306], [1.312, 2.575, 6.334], [-1.232, 2.549, 6.335], [-3.81, 5.094, 6.366], [1.239, 5.108, 6.373], [1.257, 7.68, 6.376], [-0.058, 5.419, 7.068], [0.063, 2.236, 7.075], [-2.508, 4.809, 7.083], [2.603, 2.731, 7.112], [5.067, 5.116, 7.284], [-0.09, 7.683, 7.295], [2.567, 5.178, 7.32], [2.565, 7.634, 7.339], [-0.249, 6.354, 8.11], [0.129, 1.331, 8.155], [-2.369, 3.894, 8.158], [-0.328, 8.956, 8.173], [2.556, 6.419, 8.188], [3.027, 3.69, 8.371], [-1.927, 6.569, 9.333], [-0.761, 3.093, 9.372], [3.945, 5.481, 9.493], [-3.792, 3.882, 9.595], [1.091, 5.955, 9.6], [2.112, 3.631, 10.522], [-4.107, 6.043, 11.25], [-1.13, 4.954, 11.418], [2.884, 7.163, 11.471], [-0.145, 7.829, 11.513], [0.958, 5.883, 12.976], [-0.02, 2.936, 12.871], [3.934, 4.96, 12.792], [-2.232, 7.026, 12.994], [-3.276, 4.022, 12.991], [2.978, 7.02, 14.586], [1.949, 3.939, 14.631], [-4.288, 6.009, 14.647], [-0.168, 8.048, 14.629], [-1.146, 4.938, 14.583], [0.889, 5.993, 16.246], [-0.137, 2.946, 16.291], [3.951, 4.962, 16.287], [-2.182, 6.988, 16.281], [-3.197, 3.946, 16.261], [2.928, 7.0, 17.907], [1.88, 3.983, 17.949], [-4.204, 6.008, 17.933], [-0.13, 7.98, 17.92], [-1.152, 4.965, 17.98], [0.827, 6.008, 19.711], [-0.058, 2.953, 19.661], [3.956, 4.955, 19.528], [-2.171, 7.062, 19.61], [-3.238, 3.87, 19.559]]}, "structure_relaxed_in_r2scan": {"lattice_angstrom": [[5.11, 5.11, 0.0], [-5.11, 5.11, 0.0], [0.763, -0.647, 32.445]], "species": ["Au", "Au", "Au", "Au", "Au", "Mg", "Mg", "Mg", "Mg", "Mg", "N", "N", "N", "N", "B", "B", "B", "B", "B", "B", "B", "B", "N", "N", "N", "N", "N", "N", "N", "N", "B", "B", "B", "B", "B", "B", "B", "B", "N", "N", "N", "N", "N", "N", "N", "N", "B", "B", "B", "B", "B", "B", "B", "B", "N", "N", "N", "N", "N", "N", "N", "N", "B", "B", "B", "B", "B", "B", "B", "B", "N", "N", "N", "N", "N", "N", "N", "N", "B", "B", "B", "B", "B", "B", "B", "B", "N", "N", "N", "N", "N", "N", "N", "N", "B", "B", "B", "B", "B", "B", "B", "B", "N", "N", "N", "N", "N", "N", "N", "N", "B", "B", "B", "B", "B", "B", "B", "B", "N", "N", "N", "N", "N", "N", "N", "N", "B", "B", "B", "B", "B", "B", "B", "B", "N", "N", "N", "N", "N", "N", "N", "N", "B", "B", "B", "B", "B", "B", "B", "B", "N", "N", "N", "N", "N", "B", "Mg", "Mg", "Mg", "Mg", "Mg", "Au", "Au", "Au", "Au", "Au", "Mg", "Mg", "Mg", "Mg", "Mg", "Au", "Au", "Au", "Au", "Au", "Mg", "Mg", "Mg", "Mg", "Mg", "Au", "Au", "Au", "Au", "Au", "Mg", "Mg", "Mg", "Mg", "Mg"], "cartesian_positions_angstrom": [[0.117, 1.443, -11.484], [2.176, 7.716, -11.447], [-2.122, 5.537, -11.391], [1.292, 4.83, -11.154], [-0.946, 8.75, -11.148], [2.028, 2.536, -9.926], [-0.858, 3.772, -9.656], [0.018, 6.622, -9.61], [-4.08, 4.35, -9.374], [3.515, 5.895, -9.478], [-1.3, 2.432, -8.209], [1.196, 7.652, -8.151], [-1.212, 5.306, -8.127], [1.287, 2.597, -8.099], [2.577, 7.625, -7.417], [-0.045, 2.466, -7.404], [-2.328, 5.171, -7.176], [2.24, 2.581, -7.104], [4.755, 5.094, -7.195], [0.294, 7.677, -7.079], [-0.257, 5.143, -7.076], [3.035, 5.1, -6.948], [-2.551, 3.878, -6.375], [-2.563, 6.418, -6.323], [-0.015, 3.88, -6.33], [-0.018, 1.274, -6.322], [-0.026, 8.918, -6.318], [2.559, 6.374, -6.323], [0.017, 6.408, -6.289], [2.568, 3.825, -6.309], [-3.804, 3.866, -5.45], [-1.289, 3.835, -5.434], [1.236, 1.271, -5.436], [-1.254, 1.31, -5.412], [1.237, 3.856, -5.422], [1.314, 6.375, -5.407], [-1.289, 6.416, -5.378], [-1.255, 8.914, -5.382], [-3.833, 5.121, -4.522], [1.298, 7.68, -4.531], [1.263, 2.564, -4.522], [-1.283, 2.576, -4.511], [-1.28, 5.123, -4.51], [3.841, 5.111, -4.5], [1.282, 5.115, -4.508], [-1.278, 7.666, -4.492], [5.112, 5.108, -3.612], [-0.004, 2.559, -3.613], [-2.554, 2.559, -3.613], [-2.555, 5.111, -3.614], [2.545, 2.554, -3.608], [2.56, 5.107, -3.608], [0.002, 5.11, -3.608], [0.015, 7.664, -3.61], [0.0, 1.278, -2.71], [0.0, 3.832, -2.71], [-2.555, 3.832, -2.71], [-2.555, 6.387, -2.71], [2.555, 3.832, -2.71], [2.555, 6.387, -2.71], [0.0, 6.387, -2.71], [0.0, 8.942, -2.71], [-3.832, 3.832, -1.807], [1.278, 1.278, -1.807], [3.832, 6.387, -1.807], [-1.278, 3.832, -1.807], [-1.278, 6.387, -1.807], [3.832, 3.832, -1.807], [1.278, 3.832, -1.807], [1.278, 6.387, -1.807], [-3.832, 5.11, -0.903], [1.278, 2.555, -0.903], [-1.278, 2.555, -0.903], [-1.278, 5.11, -0.903], [-1.278, 7.665, -0.903], [3.832, 5.11, -0.903], [1.278, 5.11, -0.903], [1.278, 7.665, -0.903], [-2.555, 2.555, 0.0], [-2.555, 5.11, 0.0], [5.11, 5.11, 0.0], [0.0, 2.555, 0.0], [0.0, 5.11, 0.0], [0.0, 7.665, 0.0], [2.555, 2.555, 0.0], [2.555, 5.11, 0.0], [-2.555, 3.832, 0.903], [-2.555, 6.387, 0.903], [0.0, 1.278, 0.903], [0.0, 3.832, 0.903], [0.0, 6.387, 0.903], [0.0, 8.942, 0.903], [2.555, 3.832, 0.903], [2.555, 6.387, 0.903], [3.832, 6.387, 1.807], [-1.278, 3.832, 1.807], [-3.832, 3.832, 1.807], [1.278, 1.278, 1.807], [1.278, 3.832, 1.807], [1.278, 6.387, 1.807], [-1.278, 6.387, 1.807], [3.832, 3.832, 1.807], [-1.278, 2.555, 2.71], [-1.278, 5.11, 2.71], [-3.832, 5.11, 2.71], [1.278, 2.555, 2.71], [1.278, 5.11, 2.71], [1.278, 7.665, 2.71], [-1.278, 7.665, 2.71], [3.832, 5.11, 2.71], [5.117, 5.102, 3.614], [0.008, 2.55, 3.611], [2.551, 7.661, 3.616], [-2.557, 5.096, 3.62], [2.548, 2.562, 3.611], [2.549, 5.114, 3.617], [0.003, 5.114, 3.613], [0.002, 7.666, 3.617], [-2.565, 6.385, 4.512], [-0.007, 6.391, 4.519], [0.01, 3.828, 4.506], [2.546, 3.846, 4.511], [0.016, 1.268, 4.51], [0.005, 8.944, 4.514], [-2.548, 3.807, 4.526], [2.55, 6.393, 4.522], [-1.302, 6.412, 5.388], [-1.247, 3.787, 5.402], [3.833, 6.372, 5.419], [3.835, 3.865, 5.408], [-3.812, 6.357, 5.426], [1.265, 3.858, 5.422], [1.268, 8.897, 5.446], [1.275, 6.419, 5.452], [-1.296, 7.678, 6.266], [-1.29, 5.089, 6.282], [3.834, 5.135, 6.3], [1.306, 2.588, 6.344], [-1.235, 2.538, 6.331], [-3.812, 5.076, 6.356], [1.237, 5.104, 6.362], [1.253, 7.666, 6.381], [-0.062, 5.404, 7.084], [0.054, 2.25, 7.094], [-2.519, 4.797, 7.107], [2.598, 2.768, 7.137], [5.068, 5.115, 7.302], [-0.09, 7.679, 7.325], [2.568, 5.168, 7.307], [2.57, 7.608, 7.362], [-0.244, 6.34, 8.108], [0.152, 1.333, 8.138], [-2.366, 3.87, 8.158], [-0.328, 8.963, 8.186], [2.551, 6.383, 8.18], [3.062, 3.69, 8.401], [-1.901, 6.596, 9.383], [-0.718, 3.166, 9.482], [3.966, 5.528, 9.524], [-3.783, 3.916, 9.631], [1.105, 5.998, 9.62], [2.102, 3.655, 10.519], [-4.134, 6.078, 11.254], [-1.136, 5.015, 11.456], [2.88, 7.198, 11.486], [-0.145, 7.812, 11.493], [0.972, 5.901, 12.994], [-0.02, 2.969, 12.868], [3.938, 4.966, 12.812], [-2.248, 7.085, 12.995], [-3.292, 4.076, 12.967], [2.979, 7.043, 14.521], [1.931, 3.952, 14.638], [-4.3, 6.063, 14.62], [-0.135, 8.072, 14.559], [-1.155, 4.985, 14.516], [0.881, 6.029, 16.208], [-0.166, 2.99, 16.232], [3.943, 4.991, 16.208], [-2.183, 7.0, 16.217], [-3.195, 3.967, 16.198], [2.917, 7.024, 17.844], [1.891, 4.006, 17.866], [-4.231, 6.03, 17.814], [-0.165, 8.037, 17.806], [-1.162, 4.973, 17.927], [0.812, 6.02, 19.547], [-0.055, 2.96, 19.525], [3.945, 4.977, 19.423], [-2.185, 7.099, 19.462], [-3.279, 3.903, 19.397]]}}], "notes_on_the_results": {"notes": ["the search could add or remove atoms at the chemical potentials given, as if from a reservoir, and the interface energy includes what that gained; had the two crystals been their only source, with pure elements left over, the same cells would give 4.67 J/m², or less if those elements reacted in turn"]}, "run_times": ["structure search with the learned potential PET-MAD (191 atoms): 1,772 s on 16 vCPUs (AMD EPYC).", "r²SCAN relaxation in our DFT code (191 atoms): 294 s on 16 vCPUs (AMD EPYC).", "r²SCAN single point in our DFT code (191 atoms): 754 s on 16 vCPUs (AMD EPYC)."]}